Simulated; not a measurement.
{"formula": "NaSr3Sb2H", "space_group": "Immm", "property": "band gap", "method": {"name": "HSE06, without phonons or spin–orbit coupling, but for the values that name the coupling", "program": "dft", "known_error": "In our tests on 150 semiconductors to which it gave 1 to 4 eV, HSE06 missed the measured gap by 0.3 eV on average, and was up to about 1 eV too narrow in ionic ones."}, "notes": ["The change that spin–orbit coupling makes to the gap is from HSE06 made self-consistent with it.", "In our tests on 16 gaps under 4 eV, HSE06 with the coupling was 0.2 eV narrower than measured on average, and it can be 1 eV narrower in an ionic crystal.", "Coordinates of k are in the reciprocal axes of the conventional cell."], "structure": {"cell": {"a": 4.739, "b": 4.923, "c": 17.55}, "sites": [["Na", "2a", 0, 0, 0], ["Sr", "2c", 0.5, 0.5, 0], ["Sr", "4j", 0.5, 0, 0.1741], ["Sb", "4j", 0.5, 0, 0.3649], ["H", "2b", 0, 0.5, 0.5]], "relaxed_in": "r²SCAN+rVV10", "starting_structure": "a calculated one from the Alexandria database"}, "values": {"band_gap_eV": 1.47, "gap_type": "indirect", "valence_top_at": "Γ", "conduction_bottom_at": "zone-boundary point k = (0.5, 0.5, 0)", "least_direct_gap_eV": 1.57, "least_direct_gap_at": "zone-boundary point k = (0, 0, 1)", "band_gap_with_spin_orbit_eV": 1.37, "least_direct_gap_with_spin_orbit_eV": 1.47}, "ground_state": {"method": "r²SCAN+rVV10", "program": "dft", "energy_above_hull_meV_per_atom": 0, "band_gap_eV": 1.21, "band_gap_with_spin_orbit_eV": 1.13, "magnetic_order": "none"}, "run_times": {"this_property": ["HSE06 single point with band energies, 2 runs (7 atoms): 11 s (25 k-points, bands at 2 k-points) and 12 s (72 k-points, bands at 3 k-points) on 16 vCPUs (Intel Xeon).", "HSE06+SOC single point with band energies (7 atoms, 25 k-points, bands at 2 k-points): 93 s on 16 vCPUs (Intel Xeon).", "Together these used 31 vCPU-minutes."]}}